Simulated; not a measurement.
{"formula": "C9H14Cl2OTi", "space_group": "P2_1", "property": "relaxed structure and formation energy", "method": {"name": "r²SCAN+rVV10", "program": "dft", "known_error": "On molecular and organic crystals with hydrogen in our tests, none with a Hubbard U, it put 14 formation energies 0.1 eV per atom below their measured enthalpies, and made volumes 5% too small, on average. Its competing phases and elements may have used any of our builds. Put on one zero, their energies agreed within 0.13 meV per atom in nine of ten, but about one magnetic run in fifty ended in another state."}, "notes": ["The hull is built from a list of measured and predicted phases of these elements, in the same method. Most of those were relaxed by a learned potential and then loosely by DFT, which in a few left the potential's cell as it was.", "In our tests the cohesive energies of 22 transition metals missed by 0.4 eV per atom on average, and a compound carries its elements' errors in proportion.", "The formation energy leaves out zero-point energy, which matters with so much hydrogen.", "The cohesive energy is relative to free atoms, and not to free molecules.", "An organic compound can lie far above the hull and still keep, since its bonds change only over high barriers.", "The groups are judged by their atoms' distances, and leave out bonds to metals.", "A label such as H1 counts that element's sites, in the structure's order.", "Our list of phases has no other structure of this formula, so none was compared.", "In a crystal of molecules, the gap in r²SCAN+rVV10 was typically 35 to 45% narrower than by G₀W₀ in our tests."], "values": {"formation_energy_eV_per_atom": -0.347, "energy_above_hull_meV_per_atom": 184, "cohesive_energy_eV_per_atom": 4.51, "band_gap_eV": 2.7, "gap_is_direct": false, "least_direct_gap_eV": 2.77, "density_g_per_cm3": 1.61, "volume_Å3_per_atom": 9.8, "magnetic_order": "none", "covalent_groups_of_non_metals_per_formula_unit": {"CH3": 1, "C8H11O": 1}, "dimensions_of_bonding": 0, "is_polar": true, "nearest_neighbours_Å": {"H–C": 1.08, "C–C": 1.41, "C–O": 1.43, "Ti–C": 2.12, "Ti–Cl": 2.3}, "neighbours": {"Ti": "6 C (1 at 2.12, 3 at 2.36 and 2 at 2.37 Å), 2 Cl at 2.30 Å and 1 O at 2.37 Å", "H1, H2, H3, H4, H5, H6, H7, H8, H9, H10, H11, H12, H13 and H14": "1 C at 1.08 to 1.10 Å", "C1": "3 H at 1.09 Å and 1 Ti at 2.12 Å", "C2": "3 H at 1.09 Å and 1 O at 1.43 Å", "C3, C4, C6 and C8": "1 H at 1.08 Å, 2 C at 1.41 to 1.42 Å (C–C–C 108°) and 1 Ti at 2.36 to 2.37 Å", "C5": "2 H at 1.09 Å (108° apart) and 2 C at 1.49 and 1.52 Å (C–C–C 111°)", "C7": "2 H at 1.09 and 1.10 Å (109° apart), 1 O at 1.44 Å and 1 C at 1.52 Å (O–C–C 107°)", "C9": "3 C (2 at 1.42 and 1 at 1.49 Å) and 1 Ti at 2.36 Å", "O": "2 C at 1.43 and 1.44 Å (111° apart) and 1 Ti at 2.37 Å", "Cl1 and Cl2": "1 Ti at 2.30 Å"}, "lowest_mixture_of_other_formulas": [{"formula": "CH4", "space_group": "I-43m", "share_of_atoms": 0.648, "formation_energy_eV_per_atom": -0.258, "structure_is_from": "the Materials Project"}, {"formula": "C", "share_of_atoms": 0.204}, {"formula": "TiCl4", "space_group": "C2/c", "share_of_atoms": 0.093, "formation_energy_eV_per_atom": -1.897, "structure_is_by_analogy": true}, {"formula": "TiO2", "space_group": "Pbcn", "share_of_atoms": 0.056, "formation_energy_eV_per_atom": -3.38, "structure_is_from": "the Materials Project"}], "energy_above_that_mixture_meV_per_atom": 184}, "structure": {"cell": {"a": 6.796, "b": 9.093, "c": 9.06, "beta": 109.13}, "sites": [["Ti", "2a", 0.1756, 0.0038, 0.2156], ["H", "2a", 0.1105, 0.3927, 0.0476], ["H", "2a", 0.1229, 0.5882, 0.0501], ["H", "2a", 0.1435, 0.0832, 0.5723], ["H", "2a", 0.1932, 0.413, 0.5723], ["H", "2a", 0.2182, 0.8945, 0.6048], ["H", "2a", 0.2214, 0.1721, 0.9401], ["H", "2a", 0.2297, 0.4867, 0.9253], ["H", "2a", 0.2133, 0.8777, 0.915], ["H", "2a", 0.2527, 0.5972, 0.5417], ["H", "2a", 0.3488, 0.4562, 0.3514], ["H", "2a", 0.3858, 0.0352, 0.7161], ["H", "2a", 0.4765, 0.3195, 0.491], ["H", "2a", 0.4896, 0.2421, 0.2223], ["H", "2a", 0.4718, 0.7667, 0.1812], ["C", "2a", 0.1048, 0.4906, 0.9764], ["C", "2a", 0.274, 0.007, 0.6019], ["C", "2a", 0.3149, 0.0958, 0.0262], ["C", "2a", 0.3094, 0.9408, 0.0131], ["C", "2a", 0.3204, 0.4895, 0.5805], ["C", "2a", 0.4548, 0.1325, 0.175], ["C", "2a", 0.4378, 0.4367, 0.4744], ["C", "2a", 0.4455, 0.8821, 0.1538], ["C", "2a", 0.4631, 0.5005, 0.7451], ["O", "2a", 0.3723, 0.021, 0.4853], ["Cl", "2a", 0.0436, 0.2148, 0.2867], ["Cl", "2a", 0.095, 0.7787, 0.2973]], "relaxed_in": "r²SCAN+rVV10", "before_relaxation": {"source": "a measured one from the Crystallography Open Database", "space_group": "P2_1", "cell": {"a": 6.879, "b": 9.27, "c": 9.092, "beta": 109.06}, "sites": [["Ti", "2a", 0.1757, 0, 0.2186], ["H", "2a", 0.1068, 0.4064, 0.0359], ["H", "2a", 0.1161, 0.5789, 0.0378], ["H", "2a", 0.163, 0.0797, 0.5773], ["H", "2a", 0.2056, 0.4385, 0.5718], ["H", "2a", 0.2059, 0.9104, 0.604], ["H", "2a", 0.2187, 0.1314, 0.9388], ["H", "2a", 0.2221, 0.4895, 0.934], ["H", "2a", 0.2428, 0.86, 0.9403], ["H", "2a", 0.2795, 0.598, 0.5462], ["H", "2a", 0.3671, 0.4562, 0.3622], ["H", "2a", 0.3719, 0.0245, 0.703], ["H", "2a", 0.4616, 0.3307, 0.4873], ["H", "2a", 0.4715, 0.2211, 0.2012], ["H", "2a", 0.4777, 0.7814, 0.1908], ["C", "2a", 0.1054, 0.4927, 0.9733], ["C", "2a", 0.2692, 0.0047, 0.6014], ["C", "2a", 0.3028, 0.0732, 0.0211], ["C", "2a", 0.3154, 0.922, 0.0233], ["C", "2a", 0.3273, 0.4988, 0.5797], ["C", "2a", 0.4437, 0.1236, 0.1691], ["C", "2a", 0.4442, 0.4363, 0.4729], ["C", "2a", 0.446, 0.879, 0.1607], ["C", "2a", 0.4698, 0.5007, 0.7449], ["O", "2a", 0.3673, 0.0039, 0.4834], ["Cl", "2a", 0.0666, 0.2156, 0.2926], ["Cl", "2a", 0.0683, 0.7835, 0.2908]]}}, "measured": ["Measured at 100 K: a = 6.879 Å, b = 9.270 Å, c = 9.092 Å and β = 109.06° (Esteruelas et al., Organometallics, 2006; COD 4074940). The relaxed volume is 3.5% smaller. In the measured cell, the relaxed fractional coordinates put every atom but H within 0.20 Å of its measured place, and every H within 0.34 Å. A measured place of H is often rough, above all where it was found with X-rays, which hardly see H and put it too near the atom that it is bonded to."], "notes_on_the_results": {"notes": ["DFT reaches this structure both by itself and after a learned potential has taken the relaxation's first steps. No distortion of lower symmetry was looked for, except any that an order of spins or orbitals brings, so the crystal may be unstable against one.", "The strongest bonds, judged by their lengths, form separate TiH₁₄C₉OCl₂ groups, and the shortest contact between those is H–H at 2.38 Å. Between atoms other than H it is C–Cl at 3.34 Å.", "The formation energy is relative to ω-Ti (lower in r²SCAN+rVV10 than its usual form), H₂ molecules, graphite, O₂ molecules and Cl₂ molecules.", "The TiCl₄ in the mixture lies 12 meV per atom below a measured form, which is in space group P2_1/c (COD 2201249).", "The TiO₂ in the mixture lies 9 meV per atom below its usual form, which is in space group P4_2/mnm (COD 9001681).", "No moments survive from a start with parallel spins.", "The band gap is indirect, from the zone-boundary point k = (0, 0, 0.5) to the zone-boundary point k = (0.5, 0, 0). The least direct gap lies at the zone-boundary point k = (0, 0, 0.5). Here k is in the reciprocal axes of the conventional cell."]}, "run_times": {"relaxation_and_ground_state": ["The learned potential PET-MAD, first guess at the structure, which DFT may not use (54 atoms): 42 s on 4 vCPUs (AMD EPYC).", "r²SCAN+rVV10 single point, 2 runs (54 atoms, 20 k-points, spin-polarised): 43 to 54 s each on 16 vCPUs (Intel Xeon).", "r²SCAN+rVV10 relaxation, 4 runs (54 atoms): from 20 s (72 k-points, 2 steps) to 49 s (20 k-points, 12 steps) on 16 vCPUs, summing to 2.2 min.", "r²SCAN+rVV10 single point with band energies, 3 runs (54 atoms, 20 k-points): from 12 s (bands at 10 k-points) to 62 s (bands at 42 k-points) on 16 vCPUs, summing to 1.8 min.", "Together these used 93 vCPU-minutes."]}}